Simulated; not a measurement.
{"formula": "Ca2MgIr2In3", "space_group": "Cm", "property": "Mössbauer parameters", "of": {"nucleus": "193Ir"}, "method": {"name": "r²SCAN", "program": "dft", "known_error": "These runs use's own PAW data, which differ from the ground state's."}, "notes": ["Spin–orbit coupling is left out, which can move the gradients at and beside Ir and In. In our tests it moved some heavy elements' by next to nothing, and Bi's in Bi₂Se₃ by over half.", "Where the asymmetry is near 1, the signs and Vzz's axis say little."], "structure": {"cell": {"a": 10.466, "b": 4.254, "c": 8.011, "beta": 90.39}, "sites": [["Ca", "2a", 0, 0, 0], ["Ca", "2a", 0.1263, 0, 0.5029], ["Mg", "2a", 0.4046, 0, 0.3086], ["Ir", "2a", 0.284, 0, 0.9996], ["Ir", "2a", 0.8427, 0, 0.5043], ["In", "2a", 0.4179, 0, 0.697], ["In", "2a", 0.7116, 0, 0.8049], ["In", "2a", 0.7159, 0, 0.2023]], "relaxed_in": "r²SCAN", "starting_structure": "a calculated one from the Open Quantum Materials Database"}, "values": {"sites": {"Ir1": {"isomer_shift_mm_per_s": 0.5, "quadrupole_splitting_mm_per_s": 1.62, "Vzz_1e21_V_per_m2": 9.21, "asymmetry": 0.96, "Vzz_axis": "towards a neighbouring Ca"}, "Ir2": {"isomer_shift_mm_per_s": 0.61, "quadrupole_splitting_mm_per_s": -1.75, "Vzz_1e21_V_per_m2": -11.0, "asymmetry": 0.45, "Vzz_axis": "at 59° to its shortest bond (to Mg)"}}, "mean_isomer_shift_mm_per_s": 0.55}, "ground_state": {"method": "r²SCAN", "program": "dft", "energy_above_hull_meV_per_atom": 17, "magnetic_order": "none"}, "notes_on_the_results": {"notes": ["The parameters are for atoms at rest. Velocities are for the γ ray of 73 keV. The splitting has the sign of eQVzz, for the ground level's tabulated quadrupole moment Q of +751 mb (Stone, IAEA, INDC(NDS)-0833, 2021). A site's number counts its element's sites in the structure's order.", "By Löwdin's projections in the DFT code, Ir1's d orbitals hold 8.36 electrons, and dxy + dx²−y² − (dxz + dyz)/2 − dz² is −0.14, with z along the axis of Vzz; Ir2's d orbitals hold 8.43 electrons, and dxy + dx²−y² − (dxz + dyz)/2 − dz² is +0.10, with z along the axis of Vzz. These counts move charge from anions to cations, so they compare only between sites with like neighbours, and to about 0.03 electron. A positive imbalance makes Vzz more positive, but uneven p orbitals, which aren't counted, often outweigh it.", "The isomer shift is against Ir metal, from the density at the nucleus by a straight line that is fitted to the measured shifts of 7 sites. So few sites make the known error itself unsure, and five of them are complex ions, which we calculated in salts of our own choice."]}, "run_times": {"this_property": ["r²SCAN single point with electric field gradients (8 atoms, 2,240 k-points): 2.3 min on 16 vCPUs (Intel Xeon).", "r²SCAN single point with electric field gradients on a coarser k-mesh as a check (8 atoms, 1,024 k-points): 40 s on 4 vCPUs (AMD EPYC).", "r²SCAN single point (8 atoms, 480 k-points): 24 s on 16 vCPUs (Intel Xeon).", "Together these used 45 vCPU-minutes."]}}